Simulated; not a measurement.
{"step": "Al(CH3)2ClI* → Al(CH3)ClI* + CH3*", "face": "η₂-CuAl(001)", "about": "Part of a network of reactions for the thermal atomic layer deposition of CuAl on itself. The slab was cut from the crystal at rev-vdW-DF2's lattice (a = 12.064, b = 4.085, c = 6.914 Å), and is 11.3 Å thick, with its lowest 70% of atoms held and Al and Cu outermost. That cell is monoclinic, with β = 124.9°. In rev-vdW-DF2 it had the lowest surface energy of 43 endings of 6 low-index faces that aren't polar, each in its smallest cell, at chemical potentials midway between those of the film's equilibria with its two neighbouring solids. In rev-vdW-DF2's tests of this slab with Cl, CO and an adatom, a finer k-mesh than the energies' moved an energy of adsorption by up to 0.02 eV (1.6%), a wider cell (where the site was the same) by 0.01 eV (1.1%), and more held layers by 0.05 eV (3.6%), where the percentages are of those energies' mean size. The film is taken to be this form of the crystal, though it may grow in another, or be amorphous.", "method": "Plane-wave PAW DFT in our DFT code. rev-vdW-DF2 made the structures and vibrations, from starts that learned potentials proposed, and r²SCAN+rVV10, optB88-vdW and RPBE are single points on those structures. optB88-vdW is close kin to rev-vdW-DF2, so their agreement shows little, and RPBE has no dispersion, so it binds large fragments too weakly. A star marks what is adsorbed. Each fragment is alone in its cell on a clean face, where a film that grows is crowded and rough. Energies are electronic, with no zero-point energy unless they say so. The slab is Al60Cu55, with its lowest 80 atoms held, in a cell of 1.23 nm² by 30 Å, with a dipole correction. Its k-mesh is 2×2 shifted for structures and 3×3 shifted for energies, which are extrapolated from a Gaussian smearing of 0.2 eV. Each energy had a search for lower electronic states. rev-vdW-DF2's also tested for a magnet, and the other methods have spin only where it found one. Wavenumbers are with the slab held still, so by the reduced mass the stretch of a bond to one of its atoms is too low, by up to about half where that atom is much the lighter. Reactants and products are each at their lowest found, and apart, from runs that aren't among those timed here. Atoms count as bonded within 1.22 times the sum of their covalent radii plus 0.1 Å, and hollows of different stacking aren't told apart.", "search": "The learned potential PET-MAD began 18 scans and 40 guesses with the bonds half made, and refined the lowest, which it also tried at 24 other places. Another learned potential climbed from 32 copies of the lowest tops. DFT tried 2 of the lowest paths, and a lower one may exist. Moves between sites and conformers are taken to be faster than the step. One calculator jumped between all these structures, which is the likely cause of any warning on its trajectory's energy.", "known_errors": ["Against 15 barriers of small molecules on Ru, Rh, Ir and NiAl, derived from measurements (three are those of functionals that match molecular beams, one of them RPBE), the mean absolute error was 0.41 eV (46% of the mean size) in rev-vdW-DF2, 0.50 (55%) in r²SCAN+rVV10, 0.35 (39%) in optB88-vdW and 0.16 (18%) in RPBE. On average rev-vdW-DF2 put the 7 from the gas 0.56 eV (77%) too low, the 5 splittings on the surface 0.29 eV (31%) too low and the 3 recombinations 0.28 eV (22%) too high. In rev-vdW-DF2, 29 differences between them of over 0.2 eV (0.87 on average) were 58% off, and 86% had the right sign. So rev-vdW-DF2 missed our pass mark (0.2 eV and 25%, with differences under 50% off and 85% right in sign). RPBE met it. Trends between faces are barely tested. No measured case had a halogen, a precursor or a large ligand, or was on Mo or a silicide.", "In all 26 whole reactions that were checked against tabulated enthalpies (of metal halides, carbonyls and RuO₄), all four methods put the way from the gaseous precursor to the film too far uphill, by a mean 1.6 to 1.9 eV a molecule (47% to 57% of the mean size). Their spread doesn't show this error, and how it's shared among the steps is unknown.", "A random 162 steps were searched again on PET-MAD alone, about three times as hard and from another seed. In rev-vdW-DF2 its top was over 0.1 eV lower (about 14% of a typical barrier) in 24, and that much higher in 11. Only 10 of the lower ones were converged saddles that lead to the products, and those were at most 0.5 eV lower.", "As a test of the program alone, VASP made r²SCAN+rVV10 single points on the same structures for 1099 steps of smaller fragments without spin. Its barriers differed from our DFT code's by a mean 0.004 eV (0.6% of their mean size), and by at most 0.03."], "outcome": "The top is a saddle that was converged on DFT's forces, with a negative curvature along its mode. DFT relaxations from its two sides gave the structures before and after it. Those could stop at 0.05 eV/Å, so either may be a shelf and no true minimum.", "top_above_the_reactants_eV": {"rev-vdW-DF2": 0.91, "r²SCAN+rVV10": 0.9, "optB88-vdW": 0.96, "RPBE": 1.0, "range": "0.10 eV, 11% of their mean size (0.06 eV without RPBE)"}, "reaction_energy_eV": {"rev-vdW-DF2": -0.55, "r²SCAN+rVV10": -0.58, "optB88-vdW": -0.51, "RPBE": -0.5, "range": "0.08 eV, 15% of their mean size (0.07 eV without RPBE)", "signs": "agree"}, "rates": {"about": "By transition-state theory, at kT/h over the highest in free energy of the top and the two sides, with no tunnelling, diffusion or count of equivalent paths. Where two fragments meet, a constant is per site, and is to be multiplied by both coverages. The adsorbate's atoms vibrate harmonically on a rigid slab, with imaginary modes and those under 50 cm⁻¹ raised to that, which understates the entropy of what is loosely bound.", "°C": [200, 300, 400], "forward": {"rev-vdW-DF2_zero_point_change_to_the_top_eV": -0.01, "rev-vdW-DF2_prefactor_over_the_top_at_300_°C_per_s": "8.5e+11", "log10_rate_constant_per_s": {"rev-vdW-DF2": [2.4, 4.1, 5.2], "r²SCAN+rVV10": [2.4, 4.1, 5.3], "optB88-vdW": [1.8, 3.6, 4.8], "RPBE": [1.4, 3.2, 4.5], "range": [1.0, 0.9, 0.8], "range_without_RPBE": [0.6, 0.5, 0.5]}}, "backward": {"rev-vdW-DF2_zero_point_change_to_the_top_eV": 0.0, "rev-vdW-DF2_prefactor_over_the_top_at_300_°C_per_s": "1.1e+12", "log10_rate_constant_per_s": {"rev-vdW-DF2": [-3.5, -0.8, 1.1], "r²SCAN+rVV10": [-3.8, -1.0, 0.9], "optB88-vdW": [-3.6, -0.9, 1.0], "RPBE": [-3.9, -1.2, 0.8], "range": [0.4, 0.4, 0.3], "range_without_RPBE": [0.3, 0.2, 0.2]}}}, "in_rev-vdW-DF2": {"apart": {"Al(CH3)2ClI*": "Cl to 1 Al; I to 1 Al", "Al(CH3)ClI*": "Al to 2 Al and 1 Cu; Cl to 1 Al; I to 1 Al", "CH3*": "C to 1 Al"}, "along_the_path": {"before": {"eV_against_the_top_on_the_structures_mesh": -0.64, "parting_Al1–C6_Å": 1.97, "bonded": "Cl to 1 Al; I to 1 Cu"}, "top": {"eV_against_the_top_on_the_structures_mesh": 0.0, "parting_Al1–C6_Å": 2.47, "bonded": "C to 1 Al; Cl to 1 Al; I to 1 Al"}, "after": {"eV_against_the_top_on_the_structures_mesh": -1.38, "parting_Al1–C6_Å": 3.56, "bonded": "Al to 2 Al and 1 Cu; C to 1 Al; Cl to 1 Al; I to 1 Al"}}, "at_the_top": {"bonds_to_the_slab_Å": {"C6–Al(s)": [2.06], "Cl10–Al(s)": [2.54], "I11–Al(s)": [2.98]}, "own_bonds_Å": {"Al1–C2": 1.95, "Al1–C6": 2.47, "Al1–Cl10": 2.23, "Al1–I11": 2.64}, "bader_charge_e": -0.93, "bader_charges_e": {"Al1": 2.15, "C2": -0.71, "C6": -0.71, "Cl10": -0.88, "I11": -0.72}, "work_function_eV": {"clean": 4.09, "with_it": 3.9}, "largest_move_of_a_slab_atom_Å": 0.27, "wavenumbers_cm-1": "117i 28 42 59 60 83 108 127 139 144 169 179 235 238 375 439 618 636 669 675 832 942 1185 1351 1378 1399 1403 2820 2936 2962 3015 3016 3018", "structure_Å": "Al1 0.00 0.00 3.16; C2 0.51 -0.01 5.04; H3 0.90 -1.00 5.34; H4 -0.36 0.21 5.67; H5 1.28 0.74 5.24; C6 2.27 -0.24 2.22; H7 1.74 0.73 2.10; H8 3.02 -0.17 3.03; H9 1.63 -1.13 2.38; Cl10 -0.64 2.03 2.51; I11 -2.01 -1.69 2.90; Al(s) 2.61 -0.67 0.24; Al(s) -0.94 1.33 0.10; Al(s) -2.38 -1.11 0.00"}}, "run_times": ["a search for a fragment's poses with the learned potential PET-MAD (126 atoms): 1,134 s on 16 vCPUs (Intel Xeon).", "a search for a step's saddles with the learned potential PET-MAD (126 atoms): 2,491 s on 16 vCPUs (Intel Xeon).", "rev-vdW-DF2 search for a saddle and its ends in our DFT code, with the learned potential PET-MAD choosing the steps (126 atoms): 1,123 s on 16 vCPUs (AMD EPYC).", "rev-vdW-DF2 relaxation of a slab in our DFT code (115 atoms): 109 s on 16 vCPUs (Intel Xeon).", "rev-vdW-DF2 single point on a slab in our DFT code, with a search for lower electronic states, 3 runs (115 to 126 atoms): 36 to 521 s each on 16 vCPUs (AMD EPYC).", "r²SCAN+rVV10 single point on a slab in our DFT code, with a search for lower electronic states, 2 runs (115 to 126 atoms): 228 to 316 s each on 16 vCPUs (AMD EPYC).", "optB88-vdW single point on a slab in our DFT code, with a search for lower electronic states, 2 runs (115 to 126 atoms): 80 to 135 s each on 16 vCPUs (Intel Xeon).", "RPBE single point on a slab in our DFT code, with a search for lower electronic states, 2 runs (115 to 126 atoms): 85 s each on 16 vCPUs (AMD EPYC, Intel Xeon).", "searches for saddles and their ends with a learned potential, and not DFT (126 atoms): 15 s on one shared H100.", "rev-vdW-DF2 force constants of an adsorbate by finite differences in our DFT code, 2 runs (126 atoms): 1,240 to 1,356 s each on 16 vCPUs (Intel Xeon)."]}